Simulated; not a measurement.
{"formula": "NaTl2YF6", "space_group": "C2/m", "property": "spin–orbit splittings at the band edges", "method": {"name": "r²SCAN with spin–orbit coupling", "program": "dft", "known_error": "In our tests on 11 semiconductors with no atom heavier than tellurium, r²SCAN's split-off energies were typically 5% under the measured ones (in Carrier and Wei, arXiv:cond-mat/0403409), while its gaps are usually too narrow, and its spin splittings have had only one test against measurement (Sakano et al., arXiv:1205.3005)."}, "notes": ["The bands, and so the gap, were made self-consistent with spin–orbit coupling, with no atom moved.", "The crystal has an inversion, which with time reversal keeps every level twofold, so no band's spins are split.", "Coordinates of k are in the reciprocal axes of the conventional cell.", "The remaining notes are on the crystal's structure and ground state.", "The gap of a halide in r²SCAN is typically 25 to 35% too narrow, by our tests.", "With spin–orbit coupling a gap in r²SCAN is usually too narrow, so it needn't be nearer the real one than the gap without."], "structure": {"cell": {"a": 10.776, "b": 6.21, "c": 6.275, "beta": 125.51}, "sites": [["Na", "2a", 0, 0, 0], ["Tl", "4i", 0.2504, 0, 0.7584], ["Y", "2d", 0, 0.5, 0.5], ["F", "4i", 0.2563, 0, 0.315], ["F", "8j", 0.034, 0.2548, 0.7762]], "relaxed_in": "r²SCAN", "starting_structure": "a calculated one from the Alexandria database"}, "values": {"r²SCAN_gap_without_the_coupling_eV": 4.76, "r²SCAN_gap_with_the_coupling_eV": 4.53, "valence_top_at": "near k = (0.5, 0.53, −0.46)", "conduction_bottom_at": "zone-boundary point k = (1, 0, 0)", "valence_spin_splitting_meV": 0, "valence_spin_splitting_coefficient_α_eV_Å": 0, "conduction_spin_splitting_meV": 0, "conduction_spin_splitting_coefficient_α_eV_Å": 0}, "ground_state": {"method": "r²SCAN", "program": "dft", "energy_above_hull_meV_per_atom": 37, "magnetic_order": "none"}, "notes_on_the_results": {"notes": ["Without the coupling, neither edge is a threefold level that lies clear of the other bands, so no split-off energy is given.", "The remaining notes are on the crystal's structure and ground state.", "The crystal's relaxation began in space group P2_1/c with 20 atoms in the primitive cell, and ended within 0.03 Å of the higher symmetry of space group C2/m."]}, "run_times": {"this_property": ["r²SCAN+SOC single point with band energies (10 atoms, 60 k-points, with a search for the band edges over many further k-points): 8 s on 16 vCPUs (AMD EPYC)."]}}